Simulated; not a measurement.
{"formula": "MgZn2Br6", "space_group": "C2/c", "property": "effective masses", "method": {"name": "r²SCAN+rVV10 without spin–orbit coupling or phonons, as the bare bands' conductivity masses, averaged over each edge's carriers at 300 K", "program": "The DFT code and BoltzTraP2 26.3.1", "known_error": "In our tests against HSE06 with spin–orbit coupling, r²SCAN's mean masses were 8% off for the electrons of 12 semiconductors and 13% off for the holes of nine, which were mostly too light."}, "notes": ["A carrier's mass is the harmonic mean over directions.", "The distance to the next band is the least at one k-point, among the states within 0.1 eV of the edge.", "The remaining notes are on the crystal's structure and ground state.", "The gap of a halide in r²SCAN+rVV10 is typically 25 to 35% too narrow, by our tests."], "caution": "The crystal's structure or ground state is in some doubt; see the notes after the results.", "structure": {"cell": {"a": 12.689, "b": 11.53, "c": 6.79, "beta": 100.57}, "sites": [["Mg", "4e", 0, 0.1042, 0.25], ["Zn", "8f", 0.1868, 0.4169, 0.3184], ["Br", "8f", 0.115, 0.0793, 0.6227], ["Br", "8f", 0.128, 0.2489, 0.1229], ["Br", "8f", 0.1239, 0.4117, 0.6303]], "relaxed_in": "r²SCAN+rVV10", "starting_structure": "a calculated one from the Alexandria database"}, "values": {"electron_mass_mₑ": 0.33, "electron_masses_by_direction_mₑ": {"at 2° from the normal to the bc plane": 0.29, "across that direction": 0.35}, "electron_density_of_states_mass_mₑ": 0.32, "effective_density_of_conduction_states_at_300_K_per_cm3": 4.6e+18, "conduction_bottom_at": "Γ", "distance_to_the_next_conduction_band_eV": 1.04, "hole_mass_mₑ": 1.8, "hole_masses_by_direction_mₑ": {"at 5° from the normal to the bc plane": 0.79, "along b": 4.7, "at 5° from c": 5.8}, "hole_density_of_states_mass_mₑ": 3.4, "effective_density_of_valence_states_at_300_K_per_cm3": 1.6e+20, "valence_top_at": "Γ", "distance_to_the_next_valence_band_eV": 0.0}, "ground_state": {"method": "r²SCAN+rVV10", "program": "dft", "energy_above_hull_meV_per_atom": 34, "magnetic_order": "none"}, "notes_on_the_results": {"notes": ["The remaining notes are on the crystal's structure and ground state.", "The crystal's relaxation moved far from the starting structure."]}, "run_times": {"this_property": ["r²SCAN+rVV10 single point with band energies, 6 runs (18 atoms, 24 k-points): from 10 s (bands at 39 k-points) to 56 s (bands at 320 k-points) on 16 vCPUs (Intel Xeon), summing to 3.2 min.", "BoltzTraP2, band interpolation and Boltzmann transport (18 atoms, 7 bands, 730 irreducible k-points): 21 s on 4 vCPUs (AMD EPYC).", "Together these used 52 vCPU-minutes."]}}